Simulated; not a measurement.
{"formula": "SrCu(CO3)2", "space_group": "P-1", "property": "Bader charges", "method": {"name": "r²SCAN+U (U = 3 eV on Cu), with Bader's analysis of the density", "program": "our DFT code", "known_error": "In our tests on over 100 crystals, our DFT code's and VASP's mean charges of an element differed by 0.01 e in the median, and by about 0.3 e at most, in perchlorates, where our DFT code's match a calculation with all the electrons."}, "notes": ["A Bader charge is not an oxidation state: in a salt it's usually smaller, and in an alloy it also counts how the atoms share the space.", "Our own script averages the atoms' charges, and gives any maximum of the density on a bond between two like atoms of a non-metal or metalloid to those atoms.", "The remaining notes are on the crystal's structure and ground state.", "In our tests on ten oxides and oxychlorides of divalent Cu, the gap in r²SCAN with a U missed measured ones by 0.4 eV on average, and was from 1.0 too narrow to 0.4 too wide.", "r²SCAN+U can choose the wrong magnetic order, or give one to a crystal that really has none.", "With a U, an order of the d orbitals can distort a crystal far more than it really does."], "caution": "The crystal's structure or ground state is in some doubt; see the notes after the results.", "structure": {"cell": {"a": 4.642, "b": 5.101, "c": 6.046, "alpha": 69.62, "beta": 71.76, "gamma": 63.19}, "sites": [["Sr", "1a", 0, 0, 0], ["Cu", "1h", 0.5, 0.5, 0.5], ["C", "2i", 0.1969, 0.2855, 0.2771], ["O", "2i", 0.1006, 0.6706, 0.7264], ["O", "2i", 0.2427, 0.5089, 0.2951], ["O", "2i", 0.4283, 0.0382, 0.2462]], "relaxed_in": "r²SCAN+U (U = 3 eV on Cu)", "starting_structure": "a calculated one from the Alexandria database"}, "values": {"mean_charges_e": {"Sr": 1.71, "Cu": 1.33, "C": 2.36, "O": -1.29}, "mean_basin_volumes_Å3": {"Sr": 16.9, "Cu": 9.8, "C": 3.2, "O": 14.1}}, "ground_state": {"method": "r²SCAN+U", "program": "our DFT code", "energy_above_hull_meV_per_atom": 21, "magnetic_order": "ferromagnetic", "kind_of_order_is_decided_in_this_method": false}, "notes_on_the_results": {"notes": ["The remaining notes are on the crystal's structure and ground state.", "The crystal's relaxation began in space group R-3 with 10 atoms in the primitive cell, and didn't keep that symmetry.", "The magnetic order is undecided, since the lowest states are too close to rank with confidence.", "The gap depends on the order: in r²SCAN+U and on the same k-points, another state, with opposed spins and no net moment, has a gap that is 0.06 eV wider."]}, "run_times": {"this_property": ["Our DFT code, r²SCAN+U single point with Bader charges (10 atoms, 384 k-points, spin-polarised): 34 s on 16 vCPUs (AMD EPYC)."]}}